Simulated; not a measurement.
{"formula": "NaAsSe2", "space_group": "Pbca", "property": "relaxed structure and ground state", "method": {"name": "vdW-DF-cx", "program": "VASP 6.6.1", "in_general": "The crystal is relaxed with density functional theory in VASP, a plane-wave PAW code, using vdW-DF-cx, a nonlocal van der Waals functional, with spin. DFT starts from a learned potential's guess (PET-MAD or PET-OMat) where that lies near the starting structure, and from the starting structure too where the guess goes far. A few collinear magnetic orders are tried wherever a moment survives, and the relaxation keeps the starting symmetry unless such an order lowers it. All this is at 0 K, for perfectly ordered crystals, without zero-point energy, spin–orbit coupling or a Hubbard U. VASP gives the energies, forces and stresses, and our own optimiser moves the atoms and the cell, with the stress corrected for the finite cutoff."}, "values": {"volume_Å3_per_atom": 25.86, "density_g_per_cm3": 4.11, "formation_energy_eV_per_atom": -0.524, "band_gap_eV": 1.02, "least_direct_gap_eV": 1.06, "magnetic_order": "none"}, "structure": {"cell": {"a": 5.798, "b": 24.148, "c": 11.821}, "sites": [["Na", "8c", 0.2136, 0.2507, 0.1232], ["Na", "8c", 0.2424, 0.4986, 0.6245], ["As", "8c", 0.2133, 0.6099, 0.8541], ["As", "8c", 0.239, 0.1411, 0.3541], ["Se", "8c", 0.1689, 0.1249, 0.1488], ["Se", "8c", 0.2132, 0.2374, 0.373], ["Se", "8c", 0.2173, 0.1252, 0.6484], ["Se", "8c", 0.2423, 0.5138, 0.8742]], "relaxed_in": "vdW-DF-cx", "starting_structure": "a measured one from the Crystallography Open Database", "before_relaxation": {"space_group": "Pbca", "cell": {"a": 5.83, "b": 24.27, "c": 11.82}, "sites": [["Na", "8c", 0.199, 0.2481, 0.1247], ["Na", "8c", 0.2401, 0.5007, 0.6266], ["As", "8c", 0.2122, 0.6122, 0.8565], ["As", "8c", 0.2252, 0.1385, 0.3559], ["Se", "8c", 0.1426, 0.1219, 0.1553], ["Se", "8c", 0.2031, 0.2331, 0.3734], ["Se", "8c", 0.2068, 0.1284, 0.6553], ["Se", "8c", 0.2405, 0.5182, 0.8761]]}}, "measured": ["Measured at an unlisted temperature: a = 5.830 Å, b = 24.270 Å and c = 11.820 Å (Eisenmann and Schäfer, Zeitschrift für anorganische und allgemeine Chemie 456, 87, 1979; COD 1527333). The relaxed volume is 1.0% smaller. In the measured cell, the relaxed fractional coordinates put every atom within 0.19 Å of its measured place."], "notes_on_the_results": {"notes": ["Relaxed NaAsSe₂: space group Pbca, 64 atoms in the primitive cell, 25.86 Å³ per atom, 4.11 g/cm³", "Neighbours: Na1 and Na2 have 6 Se at 2.92 to 3.08 Å [NaSe₆ octahedron, angles 78 to 105°]. As1 and As2 have 3 Se at 2.34 to 2.52 Å [AsSe₃ trigonal pyramid]. Se1 and Se3 have 2 As at 2.49 to 2.52 Å (99° apart) and 2 Na at 3.01 to 3.08 Å. Se2 and Se4 have 1 As at 2.34 Å and 4 Na at 2.92 to 2.98 Å.", "Formation energy: −0.524 eV per atom, from bcc Na (space group Im-3m), grey As (space group R-3m) and trigonal Se (space group P3_121).", "Magnetism: no moments survive from a start with parallel spins.", "Band gap (vdW-DF-cx): 1.02 eV, indirect, from a point near k = (0.33, 0, 0) to Γ. The least direct gap is 1.06 eV, at Γ. Here k is in the reciprocal axes of the conventional cell."]}, "run_times": {"this_calculation": ["The learned potential PET-MAD, first guess at the structure, which DFT may not use (64 atoms): 12 s on 4 vCPUs (Intel Xeon).", "VASP, vdW-DF-cx single point, 2 runs (64 atoms): 9.3 min (12 k-points) and 10 min (6 k-points, spin-polarised, light settings) on 32 vCPUs (Intel Xeon).", "The learned potential PET-OMat, finite-difference Hessian to precondition DFT's relaxation, 2 runs (64 atoms): 14 to 19 s each on 4 vCPUs (AMD EPYC).", "VASP, vdW-DF-cx relaxation, 2 runs (64 atoms): 34 min (8 k-points, 5 steps) and 45 min (6 k-points, 9 steps) on 32 vCPUs (Intel Xeon).", "VASP, vdW-DF-cx single point with band energies (64 atoms, 8 k-points, bands at 117 k-points): 92 min on 32 vCPUs (Intel Xeon).", "Together these used 101 vCPU-hours."]}}